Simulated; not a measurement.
{"title": "Ligand exchange on a hydrogen-ended face, on Si(100)-(2×1), with one H on each dimer atom: ZnMe₂ binds at Si–H and loses Me as CH₄", "sort": "ligand exchange on a hydrogen-ended face", "process": "Steps of this sort occur in a precursor's half-cycle of atomic layer deposition. These molecules and this surface are one of many combinations that were calculated for comparison, and need not be a working process.", "equation": "Si–H* + ZnMe₂ → Si–ZnMe* + CH₄", "notation": "A star marks what is bound to the surface. Me is methyl.", "surface": "Si(100)-(2×1), with one H on each dimer atom", "molecules": ["ZnMe₂, dimethylzinc", "CH₄, methane"], "series": [{"series": "on several surfaces: ZnMe₂ binds at X–H and loses Me as CH₄", "what_changes": "the surface", "here": "Si(100)-(2×1), with one H on each dimer atom"}, {"series": "on Si(100)-(2×1), with one H on each dimer atom: ZnL₂ binds at Si–H and loses L as HL", "what_changes": "the ligand L", "here": "Me"}], "method": {"slab": "The slab was cut from the bulk crystal, with 7 atomic layers and an H-capped back. The lowest 2 layers and their H are held. The cell has r²SCAN+rVV10's own lattice constants. This is the flat monohydride, whereas a wafer that was last cleaned in HF is rougher and richer in H. For this record DFT relaxed all but the 32 held atoms of the slab's 80 (Si₅₆H₂₄), in a periodic cell of 10.87 by 10.87 Å at 90° (1.18 nm²) that is 27.5 Å high. Any DFT that went into making the slab beforehand, as for its lattice constants, was done in our DFT code, another plane-wave PAW code.", "dft": "Plane-wave PAW DFT in VASP 6.6.1, with a cutoff of 500 eV, a 2×2 mesh of k-points shifted from Γ by 0.5 and 0.5 of a step, Gaussian smearing of 0.01 eV and a dipole correction. Each gas is one molecule in a box, at the same cutoff. The PAW datasets are VASP's C_GW_new, H_GW, Si and Zn_GW, whose projectors are applied in real space on slabs. Structures were converged on r²SCAN+rVV10's own forces, to 0.03 eV/Å unless a doubt says otherwise, by our optimiser, in which a learned potential only chooses the next point. Each energy is then a single point from a fresh start, with its total moment held at a whole number. Where a closed shell on a slab had orbitals that polarise easily, or a narrow gap, a start with opposed moments was tried too, and a triplet if that won, if the gap was narrow or, in r²SCAN+rVV10, if one atom had filled and empty levels close together. A molecule with a small gap was tried at other total moments. Other methods began from r²SCAN+rVV10's moments, and on a slab kept an open shell's total. The lowest state is given, and that search can miss a lower one. The values in HSE06-D3(BJ), rev-vdW-DF2 and RPBE are such single points on r²SCAN+rVV10's structures, and not those methods' own minima or saddles. RPBE has no dispersion term, so can put a state that dispersion binds, as it does a large adsorbed molecule, far too high. Short launches in RPBE start each run, seed its spins, and print the charges of r²SCAN+rVV10's orbitals, which they then hold still. Their energies and forces, of which VASP can warn, aren't used.", "search": "Paths were searched with the potential PET-MAD (PET-MAD-S 1.6, learned from r²SCAN without spin), with D3(BJ) added. From 2 choices of reacting atoms it relaxed 272 poses with the bonds half made, tried to climb from 33 of them to saddles, and drove the bonds from 20 other starts, and found 21 paths, repeats included. A second learned potential made 161 further searches for saddles and relaxed 200 poses of the adsorbed gas. The path that is given began as the second potential's proposal. 6 of the lowest paths were then tried in DFT. The record gives one that runs downhill from the gas if there is one, and otherwise the lowest, preferring those without side reactions. Each saddle has a negative curvature in DFT, and was followed down on both sides. A lower path, or another reaction altogether, may exist. Any barrier between the gas and the path's start wasn't searched for in DFT.", "clusters": "A value “on a cluster” is the slab's in HSE06-D3(BJ), plus the named method's less HSE06-D3(BJ)'s on C2H16Si4Zn, which is cut from each structure around the reacting atoms, with H on its 8 cut bonds. A gas is its own cluster. Those runs are PySCF's, all-electron and scalar-relativistic (X2C), with density fitting and no counterpoise correction. The functionals are in x2c-TZVPPall with added diffuse functions, and the VV10 and rVV10 terms are evaluated on densities that were converged without them. CCSD(T) is on restricted Hartree–Fock orbitals in x2c-TZVPPall, with a frozen core, and without the empty natural orbitals that MP2 and HSE06 hardly fill. MP2 adds those orbitals and the step to x2c-QZVPPall with diffuse functions, without extrapolating. Whatever the cluster leaves out, such as most of a molecule's binding by dispersion, stays the hybrid's. As a test of the cut, the change from r²SCAN+rVV10 to HSE06-D3(BJ) in the barrier differs by 0.00 eV between cluster and slab, or 0% of that value. In six other cases, ωB97M-V's values on a cluster lay a mean 0.07 eV (6%) from its values on the whole slab in our DFT code, mostly binding more, and 0.19 eV (25%) for one adsorption.", "zero_point_terms": "They are harmonic, from the vibrations of 15 atoms at and around the reacting bonds, with all the others held. Each is for r²SCAN+rVV10's own states, and needn't suit a method whose value is between others. DFT's are from central differences of 0.03 Å, which soften the turning of an X–H, so that a free H₂'s or HF's reads up to about 200i cm⁻¹. "}, "known_errors": ["This sort of step hasn't been checked against measurements. Where 17 of our saddles' energies from the gas were set against experiments, mostly for small molecules on silicon and metals, r²SCAN+rVV10 was off by 0.38 eV on average (70% of their mean size), and too low in 16. On the same structures the error was 0.30 eV (55%) in rev-vdW-DF2, 0.28 eV (51%) in RPBE. These checks, and any counts of repeated searches, are from calculations in our DFT code, another code. On our DFT code's structures for 81 cases, VASP's barriers and energies differed from that code's by a mean 0.016 eV in r²SCAN+rVV10 (1.4% of their mean size), by 0.009 eV or less in HSE06-D3(BJ) and RPBE (under 1%), and by 0.031 eV in rev-vdW-DF2 (3%). In the 38 quickest of 64 cases that were repeated whole, r²SCAN+rVV10's values differed by a median 0.013 eV (1%). But three of those searches ended with another path or site, and had values up to fourfold, or 1.5 eV, apart.", "In 97 random steps of this kind, searched with one potential, a second search with twice the tries found a path more than 0.1 eV lower, or one with no barrier, in 16, where barriers averaged 0.9 eV. Three slower ones hadn't ended, and neither search can find a mechanism that wasn't among its routes.", "In our DFT code, a finer k-mesh moved barriers and reaction energies by under 0.01 eV on average (under 1%), and by 0.17 eV at most.", "Energies are electronic ones, extrapolated to no smearing, with no zero-point, thermal or entropy terms and no spin–orbit coupling. They hold for this slab and coverage, and the slab's size wasn't varied for this case."], "reacting_bonds": {"site_and_mechanism": "at a SiH bonded to three Si, with that group's own hydrogen", "bonds_to_form": ["H79–C82", "Zn81–Si55"], "bonds_to_break": ["Si55–H79", "Zn81–C82"]}, "outcome": "One saddle was found on the path.", "values": [{"quantity": "barrier", "definition": "The energy of the saddle less that of the path's start.", "eV": {"r²SCAN+rVV10": 1.4, "CCSD(T) on a cluster": 1.68, "HSE06-D3(BJ)": 1.48, "rev-vdW-DF2": 1.39, "RPBE": 1.22, "ωB97M-V on a cluster": 1.76}, "agreement": "The slab's 3 methods with dispersion span 0.09 eV, or 6% of r²SCAN+rVV10's value.", "zero_point_term_to_add_eV": {"r²SCAN+rVV10": -0.05}}, {"quantity": "saddle's energy from the gas", "definition": "The energy of the saddle less that of the reactants apart. It's negative where the saddle lies below the gas's level.", "eV": {"r²SCAN+rVV10": 0.99, "CCSD(T) on a cluster": 1.22, "HSE06-D3(BJ)": 1.0, "rev-vdW-DF2": 1.04, "RPBE": 1.58, "ωB97M-V on a cluster": 1.32}, "agreement": "The slab's 3 methods with dispersion agree on the sign, and span 0.05 eV, or 5% of r²SCAN+rVV10's value. RPBE, without dispersion, has the same sign as r²SCAN+rVV10.", "zero_point_term_to_add_eV": {"r²SCAN+rVV10": -0.02}}, {"quantity": "reverse barrier", "definition": "The energy of the saddle less that of the path's end.", "eV": {"r²SCAN+rVV10": 2.06, "CCSD(T) on a cluster": 2.31, "HSE06-D3(BJ)": 2.18, "rev-vdW-DF2": 2.06, "RPBE": 2.15, "ωB97M-V on a cluster": 2.38}, "agreement": "The slab's 3 methods with dispersion span 0.12 eV, or 6% of r²SCAN+rVV10's value.", "zero_point_term_to_add_eV": {"r²SCAN+rVV10": -0.12}}, {"quantity": "largest rise", "definition": "Each method's own largest rise from one state to a later one, between the reactants and the products, among the states that it calculated. In r²SCAN+rVV10 it's from the path's start to the saddle.", "eV": {"r²SCAN+rVV10": 1.4, "CCSD(T) on a cluster": 1.68, "HSE06-D3(BJ)": 1.48, "rev-vdW-DF2": 1.39, "RPBE": 1.58, "ωB97M-V on a cluster": 1.76}, "agreement": "The slab's 3 methods with dispersion span 0.09 eV, or 6% of r²SCAN+rVV10's value.", "zero_point_term_to_add_eV": {"r²SCAN+rVV10": -0.05}}, {"quantity": "adsorption energy", "definition": "The energy of the path's start less that of the reactants apart. It's negative where the gas binds, before it reacts. Only places near the reacting sites were searched.", "eV": {"r²SCAN+rVV10": -0.4, "CCSD(T) on a cluster": -0.46, "HSE06-D3(BJ)": -0.48, "rev-vdW-DF2": -0.35, "RPBE": 0.37, "ωB97M-V on a cluster": -0.44}, "agreement": "The slab's 3 methods with dispersion agree on the sign, and span 0.13 eV, or 32% of r²SCAN+rVV10's value. RPBE, without dispersion, has the opposite sign to r²SCAN+rVV10.", "zero_point_term_to_add_eV": {"r²SCAN+rVV10": 0.03}}, {"quantity": "reaction energy", "definition": "The energy of the products apart less that of the reactants apart. It's negative where the step releases energy. The surface after was relaxed from this path's end, and may not be in its lowest form.", "eV": {"r²SCAN+rVV10": -0.91, "CCSD(T) on a cluster": -0.92, "HSE06-D3(BJ)": -1.02, "rev-vdW-DF2": -0.88, "RPBE": -0.76, "ωB97M-V on a cluster": -0.9}, "agreement": "The slab's 3 methods with dispersion agree on the sign, and span 0.14 eV, or 15% of r²SCAN+rVV10's value. RPBE, without dispersion, has the same sign as r²SCAN+rVV10.", "zero_point_term_to_add_eV": {"r²SCAN+rVV10": 0.08}}, {"quantity": "reaction energy before anything leaves", "definition": "The energy of the path's end less that of the reactants apart.", "eV": {"r²SCAN+rVV10": -1.07, "CCSD(T) on a cluster": -1.09, "HSE06-D3(BJ)": -1.18, "rev-vdW-DF2": -1.01, "RPBE": -0.57, "ωB97M-V on a cluster": -1.06}, "agreement": "The slab's 3 methods with dispersion agree on the sign, and span 0.17 eV, or 16% of r²SCAN+rVV10's value. RPBE, without dispersion, has the same sign as r²SCAN+rVV10.", "zero_point_term_to_add_eV": {"r²SCAN+rVV10": 0.11}}, {"quantity": "desorption energy of what leaves", "definition": "The energy of the products apart less that of the path's end. It includes the surface's relaxation afterwards, and no barrier to it was searched for.", "eV": {"r²SCAN+rVV10": 0.16, "CCSD(T) on a cluster": 0.17, "HSE06-D3(BJ)": 0.16, "rev-vdW-DF2": 0.13, "RPBE": -0.19, "ωB97M-V on a cluster": 0.16}, "agreement": "The slab's 3 methods with dispersion agree on the sign, and span 0.03 eV, or 19% of r²SCAN+rVV10's value. RPBE, without dispersion, has the opposite sign to r²SCAN+rVV10.", "zero_point_term_to_add_eV": {"r²SCAN+rVV10": -0.03}}], "rate_constants": {"about": "log₁₀ of rates in s⁻¹ over one saddle at one site, by harmonic transition-state theory. Each takes its method's energies, and r²SCAN+rVV10's quantum vibrations of the atoms that the zero-point terms cover, with those under 50 cm⁻¹ raised to that. The spread is that of the methods with dispersion. It isn't the whole error, since tunnelling, other paths, anharmonic motion and the other atoms' entropy are left out. None is given where a barrier is too low for the theory, or from a molecule that the method binds by under 3kT. They haven't been checked against measurements, and aren't rates of growth or etching.", "tables": [{"of": "From the gas over the saddle. It's for a free site and an ideal gas at 1 Torr, and holds while adsorbed molecules mostly desorb again. None is given where they would mostly fill the site.", "rates": [{"celsius": 100, "log10_per_second": {"r²SCAN+rVV10": -11.3, "CCSD(T) on a cluster": -14.4, "HSE06-D3(BJ)": -11.4, "rev-vdW-DF2": -11.9, "RPBE": -19.2, "ωB97M-V on a cluster": -15.7}, "spread_in_decades": 4.4}, {"celsius": 200, "log10_per_second": {"r²SCAN+rVV10": -8.3, "CCSD(T) on a cluster": -10.8, "HSE06-D3(BJ)": -8.4, "rev-vdW-DF2": -8.8, "RPBE": -14.6, "ωB97M-V on a cluster": -11.8}, "spread_in_decades": 3.5}, {"celsius": 300, "log10_per_second": {"r²SCAN+rVV10": -6.4, "CCSD(T) on a cluster": -8.4, "HSE06-D3(BJ)": -6.4, "rev-vdW-DF2": -6.8, "RPBE": -11.5, "ωB97M-V on a cluster": -9.2}, "spread_in_decades": 2.8}, {"celsius": 400, "log10_per_second": {"r²SCAN+rVV10": -5.0, "CCSD(T) on a cluster": -6.7, "HSE06-D3(BJ)": -5.0, "rev-vdW-DF2": -5.3, "RPBE": -9.4, "ωB97M-V on a cluster": -7.4}, "spread_in_decades": 2.4}]}, {"of": "From the path's start over the saddle. The molecule can desorb instead, so this doesn't rank gases by how readily they react.", "rates": [{"celsius": 100, "log10_per_second": {"r²SCAN+rVV10": -5.2, "CCSD(T) on a cluster": -9.0, "HSE06-D3(BJ)": -6.2, "rev-vdW-DF2": -5.1, "RPBE": null, "ωB97M-V on a cluster": -10.0}, "spread_in_decades": 4.9}, {"celsius": 200, "log10_per_second": {"r²SCAN+rVV10": -1.2, "CCSD(T) on a cluster": -4.3, "HSE06-D3(BJ)": -2.1, "rev-vdW-DF2": -1.2, "RPBE": null, "ωB97M-V on a cluster": -5.1}, "spread_in_decades": 3.9}, {"celsius": 300, "log10_per_second": {"r²SCAN+rVV10": 1.3, "CCSD(T) on a cluster": -1.2, "HSE06-D3(BJ)": 0.6, "rev-vdW-DF2": 1.4, "RPBE": null, "ωB97M-V on a cluster": -1.8}, "spread_in_decades": 3.2}, {"celsius": 400, "log10_per_second": {"r²SCAN+rVV10": 3.1, "CCSD(T) on a cluster": 1.0, "HSE06-D3(BJ)": 2.5, "rev-vdW-DF2": 3.2, "RPBE": null, "ωB97M-V on a cluster": 0.4}, "spread_in_decades": 2.8}]}, {"of": "Backwards from the path's end over the saddle. The molecule can desorb instead, so this doesn't rank gases by how readily they react.", "rates": [{"celsius": 100, "log10_per_second": {"r²SCAN+rVV10": -14.6, "CCSD(T) on a cluster": -18.0, "HSE06-D3(BJ)": -16.2, "rev-vdW-DF2": -14.5, "RPBE": null, "ωB97M-V on a cluster": -19.0}, "spread_in_decades": 4.5}, {"celsius": 200, "log10_per_second": {"r²SCAN+rVV10": -9.1, "CCSD(T) on a cluster": -11.8, "HSE06-D3(BJ)": -10.4, "rev-vdW-DF2": null, "RPBE": null, "ωB97M-V on a cluster": -12.6}}]}]}, "notes": ["A separate search over sites and conformers found no product of this equation alone that lies more than 0.05 eV below this path's.", "HSE06-D3(BJ)'s exact exchange is on VASP's coarser grid (PRECFOCK = Fast). "], "states": {"about": "All of these are r²SCAN+rVV10's, unless a key names another method. An atom's number is its place in the cell, and a bonded neighbour is any atom within about 1.3 times the sum of the covalent radii, which at a saddle can be a mere contact. Energies count from the surface before the step, with any arriving gas far away. An imaginary wavenumber is from DFT's curvature along a direction that the optimiser's model gave, so its size is roughly a lower limit. Stiff vibrations are the harmonic ones above 1300 cm⁻¹, of the atoms around the reacting bonds alone. A slab's gap and edges are those of the whole thin slab at its k-points, surface states and underside included, so they aren't the material's own. Those points omit Γ, so they can overstate even the slab's gap, and serve only to compare states. Where a molecule has no bound empty level, its LUMO is a state of its box. The dipole is the whole cell's, and is positive where its positive end is on top. Bader's charges are left out where their basins were doubtful, and on a slab with covalent bonds between like atoms, where their signs can mislead. Hirshfeld's are on another scale, and are usually several times smaller. ", "in_order": [{"state": "the surface before the step", "is": "a minimum", "lengths_Å": {"Si55–H79": 1.49}, "stiff_vibrations_per_cm": [2153, 2160], "bonded_neighbours_Å": {"Si55": "H79 1.49, Si47 2.35, Si42 2.36, Si54 2.41", "H79": "Si55 1.49"}, "hirshfeld_charges_e": {"Si55": 0.07, "H79": -0.07}, "gap_eV": {"r²SCAN+rVV10": 1.69, "HSE06-D3(BJ)": 2.12}, "band_edges_from_the_vacuum_eV": {"r²SCAN+rVV10": {"highest_filled": -5.25, "lowest_empty": -3.56}, "HSE06-D3(BJ)": {"highest_filled": -5.5, "lowest_empty": -3.38}}, "dipole_e_Å": 0.04}, {"state": "the arriving gas", "is": "a molecule of ZnC₂H₆", "lengths_Å": {"Zn81–C82": 1.92}, "bonded_neighbours_Å": {"Zn81": "C86 1.92, C82 1.92", "C82": "H83 1.09, H84 1.09, H85 1.09, Zn81 1.92"}, "hirshfeld_charges_e": {"Zn81": 0.42, "C82": -0.27}, "homo_lumo_gap_eV": {"r²SCAN+rVV10": 5.9, "HSE06-D3(BJ)": 6.16}}, {"state": "the path's start", "is": "a minimum", "energy_eV": -0.4, "lengths_Å": {"H79–C82": 3.12, "Zn81–Si55": 3.7, "Si55–H79": 1.5, "Zn81–C82": 1.92}, "bonded_neighbours_Å": {"Si55": "H79 1.50, Si47 2.35, Si42 2.35, Si54 2.40", "H79": "Si55 1.50", "Zn81": "C82 1.92, C86 1.92", "C82": "H83 1.09, H85 1.09, H84 1.10, Zn81 1.92"}, "hirshfeld_charges_e": {"Si55": 0.07, "H79": -0.07, "Zn81": 0.39, "C82": -0.26}, "gap_eV": {"r²SCAN+rVV10": 1.69, "HSE06-D3(BJ)": 2.12}, "dipole_e_Å": 0.02}, {"state": "the saddle", "is": "a saddle", "energy_eV": 0.99, "lengths_Å": {"H79–C82": 1.64, "Zn81–Si55": 2.59, "Si55–H79": 1.89, "Zn81–C82": 2.11}, "angles_deg": {"Si55–H79–C82": 177, "Zn81–C82–H79": 49, "H79–Si55–Zn81": 38, "C82–Zn81–Si55": 97}, "imaginary_wavenumber_per_cm": 1170, "bonded_neighbours_Å": {"Si55": "H79 1.89, Si47 2.36, Si42 2.36, Si54 2.41, Zn81 2.59", "H79": "Zn81 1.60, Si55 1.89", "Zn81": "H79 1.60, C86 1.92, C82 2.11, Si55 2.59", "C82": "H83 1.09, H84 1.09, H85 1.09, Zn81 2.11"}, "hirshfeld_charges_e": {"Si55": -0.02, "H79": -0.01, "Zn81": 0.38, "C82": -0.2}, "gap_eV": {"r²SCAN+rVV10": 1.7, "HSE06-D3(BJ)": 2.13}, "dipole_e_Å": 0.19}, {"state": "the path's end", "is": "a minimum", "energy_eV": -1.07, "lengths_Å": {"H79–C82": 1.09, "Zn81–Si55": 2.33, "Si55–H79": 3.64, "Zn81–C82": 3.22}, "bonded_neighbours_Å": {"Si55": "Zn81 2.33, Si42 2.36, Si47 2.37, Si54 2.41", "H79": "C82 1.09", "Zn81": "C86 1.93, Si55 2.33", "C82": "H84 1.09, H85 1.09, H83 1.09, H79 1.09"}, "hirshfeld_charges_e": {"Si55": -0.06, "H79": 0.02, "Zn81": 0.35, "C82": -0.17}, "gap_eV": {"r²SCAN+rVV10": 1.7, "HSE06-D3(BJ)": 2.13}, "dipole_e_Å": 0.16}, {"state": "the surface after the step", "is": "a minimum", "lengths_Å": {"Zn81–Si55": 2.33}, "stiff_vibrations_per_cm": [1433, 1434, 2148, 3014, 3101, 3102], "bonded_neighbours_Å": {"Si55": "Zn81 2.33, Si42 2.36, Si47 2.36, Si54 2.42", "Zn81": "C86 1.92, Si55 2.33"}, "hirshfeld_charges_e": {"Si55": -0.06, "Zn81": 0.35}, "gap_eV": {"r²SCAN+rVV10": 1.7, "HSE06-D3(BJ)": 2.13}, "band_edges_from_the_vacuum_eV": {"r²SCAN+rVV10": {"highest_filled": -5.13, "lowest_empty": -3.42}, "HSE06-D3(BJ)": {"highest_filled": -5.38, "lowest_empty": -3.25}}, "dipole_e_Å": 0.13}, {"state": "the leaving gas", "is": "a molecule of CH₄", "lengths_Å": {"H79–C82": 1.09}, "bonded_neighbours_Å": {"H79": "C82 1.09", "C82": "H85 1.09, H83 1.09, H79 1.09, H84 1.09"}, "hirshfeld_charges_e": {"H79": 0.04, "C82": -0.16}, "homo_lumo_gap_eV": {"r²SCAN+rVV10": 9.67, "HSE06-D3(BJ)": 10.15}}]}, "structures": {"about": "Positions in Å of the reacting groups and the atoms that hold them, with the vacuum along +z. The slab is periodic in its plane, so two bonded atoms may be printed a cell apart. The minima and saddles are r²SCAN+rVV10's.", "the path's start": "Si42 6.87 9.43 13.73; Si47 9.59 12.16 13.73; Si54 10.38 8.65 14.93; Si55 8.68 10.35 14.93; H79 8.32 10.71 16.34; Zn81 6.79 12.23 17.49; C82 5.44 10.86 17.53; H83 5.80 9.96 18.04; H84 5.15 10.57 16.52; H85 4.54 11.20 18.05; C86 8.14 13.60 17.52; H87 8.43 13.87 16.50; H88 7.78 14.50 18.02; H89 9.04 13.26 18.04", "the saddle": "Si42 6.89 9.44 13.71; Si47 9.58 12.15 13.72; Si54 10.35 8.67 14.94; Si55 8.65 10.38 14.97; H79 7.48 10.78 16.40; Zn81 8.64 11.10 17.46; C82 6.54 11.11 17.70; H83 6.39 10.27 18.39; H84 5.78 11.05 16.92; H85 6.42 12.06 18.22; C86 10.21 11.40 18.53; H87 11.12 11.14 17.99; H88 10.26 12.46 18.81; H89 10.15 10.81 19.44", "the path's end": "Si42 6.88 9.44 13.74; Si47 9.58 12.13 13.69; Si54 10.35 8.68 14.94; Si55 8.64 10.39 14.99; H79 5.44 10.73 16.69; Zn81 8.31 11.37 17.08; C82 5.26 10.62 17.77; H83 6.02 9.97 18.20; H84 4.28 10.17 17.91; H85 5.29 11.60 18.25; C86 8.24 12.35 18.73; H87 9.24 12.68 19.04; H88 7.61 13.24 18.61; H89 7.81 11.75 19.54"}, "run_times": ["search for the step's paths with the learned potential PET-MAD and D3(BJ) (89 atoms): 2,126 s on 16 vCPUs (AMD EPYC).", "first guesses at the step's saddles with the learned potential PET-MAD and D3(BJ) (89 atoms): 256 s on 16 vCPUs (AMD EPYC).", "searches for saddles and their ends with a learned potential, and not DFT, 3 runs (89 atoms): 10 to 67 s each on one shared H100.", "relaxations with a learned potential, and not DFT, 2 runs (84 to 89 atoms): 9 to 19 s each on one shared H100.", "checks of the proposed structures with the learned potential PET-MAD and D3(BJ), 2 runs (89 atoms): 27 to 70 s each on 8 vCPUs (Intel Xeon).", "search for the lowest product with the learned potential PET-MAD and D3(BJ) (89 atoms): 212 s on 16 vCPUs (AMD EPYC).", "single points of a molecule or a capped cluster in HSE06-D3(BJ), ωB97M-V, r²SCAN+rVV10, in a triple-zeta basis, in PySCF, 7 runs (5 to 23 atoms): 11 to 299 s each on 8 vCPUs (AMD EPYC, Intel Xeon).", "CCSD(T) of a molecule or a capped cluster in a triple-zeta basis, with MP2 in a quadruple-zeta one, in PySCF, 3 runs (5 to 14 atoms): 7 to 105 s each on 8 vCPUs (AMD EPYC, Intel Xeon).", "CCSD(T) of a molecule or a capped cluster in a triple-zeta basis, with MP2 in a quadruple-zeta one, in PySCF, 4 runs (18 to 23 atoms): 520 to 1,156 s each on 16 vCPUs (Intel Xeon)."]}